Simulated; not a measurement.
{"formula": "Sc2MnGa5", "space_group": "I4/mmm", "property": "electric field gradients and quadrupole couplings", "method": {"name": "r²SCAN", "program": "dft", "known_error": "In our tests on 74 crystals, none a known magnet or with a U, 83 quadrupole couplings lay typically 10% from the measured ones, but small ones can be far off, and in four salts with nearly degenerate d orbitals Fe's Mössbauer splittings were mostly 1.6 to 3 times too large."}, "notes": ["The gradients are for atoms at rest. Vzz is the tensor's principal value of largest size. A coupling is the size of eQVzz/h, for the isotope's tabulated quadrupole moment Q (Stone, IAEA, INDC(NDS)-0833, 2021). A site's number counts its element's sites in the structure's order.", "The gradients are those of the magnetic state, whose order, uneven filling of the orbitals or slight distortion can give a site a gradient or an asymmetry that the structure's symmetry forbids. Where it makes a site's atoms differ, the largest is given. An NQR line leaves out the hyperfine field of that order, which would split it.", "The remaining notes are on the crystal's structure and ground state.", "r²SCAN can give a metal moments that are too large, or that the real one lacks, and can choose the wrong order."], "caution": "Some of these results are doubtful; see the notes after them.", "values": {"sites": {"Sc": {"Vzz_1e21_V_per_m2": 0.55, "asymmetry": 0.59, "isotope": "45Sc", "quadrupole_coupling_size_MHz": 2.93, "highest_NQR_line_MHz": 0.605}, "Mn": {"Vzz_1e21_V_per_m2": 1.42, "asymmetry": 0.1, "isotope": "55Mn", "quadrupole_coupling_size_MHz": 11.4, "highest_NQR_line_MHz": 3.4}, "Ga1": {"Vzz_1e21_V_per_m2": 4.99, "asymmetry": 0.03, "Vzz_axis": "along c", "isotope": "69Ga", "quadrupole_coupling_size_MHz": 20.6, "highest_NQR_line_MHz": 10.3}, "Ga2": {"Vzz_1e21_V_per_m2": 6.86, "asymmetry": 0.57, "isotope": "69Ga", "quadrupole_coupling_size_MHz": 28.4, "highest_NQR_line_MHz": 14.9}}}, "structure": {"cell": {"a": 5.793, "c": 8.035}, "sites": [["Sc", "4c", 0, 0.5, 0], ["Mn", "2a", 0, 0, 0], ["Ga", "2b", 0, 0, 0.5], ["Ga", "8f", 0.25, 0.25, 0.25]], "relaxed_in": "r²SCAN", "starting_structure": "a calculated one from the Alexandria database"}, "ground_state": {"method": "r²SCAN", "program": "dft", "energy_above_hull_meV_per_atom": 50, "magnetic_order": "antiferromagnetic"}, "notes_on_the_results": {"notes": ["By Löwdin's projections, Ga1's p orbital along the axis of Vzz holds 0.61 electrons, and the two across it 0.75 each on average; Ga2's p orbital along the axis of Vzz holds 0.64 electrons, and the two across it 0.85 each on average. These counts move charge from anions to cations, so they compare only between sites with like neighbours, and to about 0.03 electron. In our tests such counts followed large changes of a gradient, but not always those of about 10%.", "At Sc and Mn, a coarser mesh of k-points may change the gradient by up to a quarter, or by 0.04 × 10²¹ V/m² where it is small."]}, "run_times": {"this_property": ["r²SCAN single point with electric field gradients, 2 runs (16 atoms, spin-polarised): 46 s (360 k-points) and 66 s (720 k-points) on 16 vCPUs (Intel Xeon).", "r²SCAN single point (16 atoms, 360 k-points, spin-polarised): 2.3 min on 16 vCPUs (Intel Xeon).", "Together these used 67 vCPU-minutes."]}}